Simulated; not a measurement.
{"formula": "HgBr", "space_group": "I4/mmm", "property": "spin–orbit splittings at the band edges", "method": {"name": "r²SCAN with spin–orbit coupling", "program": "dft", "known_error": "In our tests on 11 semiconductors with no atom heavier than tellurium, r²SCAN's split-off energies were typically 5% under the measured ones (in Carrier and Wei, arXiv:cond-mat/0403409), while its gaps are usually too narrow, and its spin splittings have had only one test against measurement (Sakano et al., arXiv:1205.3005)."}, "notes": ["The bands, and so the gap, were made self-consistent with spin–orbit coupling, with no atom moved.", "The crystal has an inversion, which with time reversal keeps every level twofold, so no band's spins are split.", "Coordinates of k are in the reciprocal axes of the conventional cell.", "The remaining notes are on the crystal's structure and ground state.", "In a crystal of molecules, the gap in r²SCAN+rVV10 was typically 35 to 45% narrower than by G₀W₀ in our tests."], "values": {"r²SCAN_gap_without_the_coupling_eV": 2.18, "r²SCAN_gap_with_the_coupling_eV": 2.18, "valence_top_at": "near k = (0.43, 0, 0.14)", "conduction_bottom_at": "near k = (0, 0, 0.62)", "valence_spin_splitting_meV": 0, "valence_spin_splitting_coefficient_α_eV_Å": 0, "conduction_spin_splitting_meV": 0, "conduction_spin_splitting_coefficient_α_eV_Å": 0}, "structure": {"cell": {"a": 4.605, "c": 11.262}, "sites": [["Hg", "4e", 0, 0, 0.1144], ["Br", "4e", 0, 0, 0.344]], "relaxed_in": "r²SCAN+rVV10", "starting_structure": "a measured one from the Crystallography Open Database"}, "ground_state": {"method": "r²SCAN+rVV10", "program": "dft", "energy_above_hull_meV_per_atom": 0, "magnetic_order": "none"}, "notes_on_the_results": {"notes": ["Without the coupling, neither edge is a threefold level that lies clear of the other bands, so no split-off energy is given."]}, "run_times": {"this_property": ["r²SCAN single point, 2 runs (4 atoms): 5 s (75 k-points) and 8 s (400 k-points) on 4 vCPUs.", "r²SCAN single point with band energies, 3 runs (4 atoms, 75 k-points): from 4 s (bands at 17 k-points) to 5 s (bands at 40 k-points) on 4 vCPUs (Intel Xeon 6975P-C), summing to 14 s.", "r²SCAN+SOC single point with band energies (4 atoms, 75 k-points, with a search for the band edges over many further k-points): 9 s on 16 vCPUs (Intel Xeon).", "Together these used 4.2 vCPU-minutes."]}}